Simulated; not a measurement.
{"formula": "Sc8Ga2Al", "space_group": "Immm", "property": "orbital make-up of the electronic states", "method": {"name": "r²SCAN, with Löwdin's projections of the states", "program": "our DFT code", "known_error": "In our tests on 61 crystals, our DFT code and VASP agreed within 0.05 eV on a centre and 1 point on a share nine times in ten, but another choice of orbitals often changes a share by 10 to 60% of itself, and typically moves a centre by 0.1 eV, or by 0.3 for an early metal's d and 0.7 for a metal's p."}, "notes": ["Our DFT code projects the states on free atoms' orbitals, made orthogonal by Löwdin's method, and our own script averages over energy, so counts and shares are approximate.", "A shell's centre is the mean energy of the middle 80% of its filled states, over all its element's atoms, and its marks are the means around their 10% and 90% points. Its count includes its share of the bonds, so a formally empty shell has one too.", "Energies are from the Fermi level, and states are counted down to −17 eV. A shell may have gaps between its marks, so its centre is a mean and needn't be a level. Weight in a distant band can pull a mark far out, and the centre too.", "Densities of states are of both spins, and are converged to about 5%, except beside narrow peaks and in dips. Those at the Fermi level are averaged over about 0.1 eV, so beside a steep edge they take in its tail.", "The rest of the states lies in shells that aren't named, such as most elements' outer s, or in no orbital, as between the atoms. Most metals' empty p shells aren't projected on, so their neighbours' counts and shares take in part of that weight.", "The d shell of Sc is wide enough to take in part of the neighbours' states, so its weight in the filled states and at the Fermi level can be too high.", "The remaining notes are on the crystal's structure and ground state.", "r²SCAN can give a metal moments that are too large, or that the real one lacks, and can choose the wrong order."], "structure": {"cell": {"a": 4.589, "b": 7.482, "c": 13.867}, "sites": [["Sc", "4g", 0, 0.2987, 0], ["Sc", "4i", 0, 0, 0.1488], ["Sc", "8l", 0, 0.2166, 0.3444], ["Ga", "4j", 0.5, 0, 0.3063], ["Al", "2b", 0, 0.5, 0.5]], "relaxed_in": "r²SCAN", "starting_structure": "a calculated one from the Alexandria database"}, "values": {"filled_shells": {"Sc 3d": {"electrons_per_atom": 1.9, "centre_eV": -1.17, "lower_mark_eV": -3.5, "upper_mark_eV": -0.2}, "Ga 4s": {"electrons_per_atom": 1.3, "centre_eV": -6.58, "lower_mark_eV": -7.3, "upper_mark_eV": -4.5}, "Ga 4p": {"electrons_per_atom": 2.9, "centre_eV": -2.02, "lower_mark_eV": -3.4, "upper_mark_eV": -0.9}, "Al 3p": {"electrons_per_atom": 2.9, "centre_eV": -1.88, "lower_mark_eV": -3.5, "upper_mark_eV": -0.8}}, "states_at_the_fermi_level_per_eV_per_atom": 0.59, "mean_states_per_eV_per_atom_in_ranges_from_the_fermi_level": {"−1.5 to 0 eV": 0.9, "−0.3 to 0 eV": 0.69, "0 to 0.3 eV": 0.68, "0 to 1.5 eV": 1.06}, "shares_at_the_fermi_level_percent": {"Sc 3d": 83, "Ga 4p": 5, "Al 3p": 3, "the rest": 9}, "states_at_the_fermi_level_per_eV_per_atom_of_its_element": {"Sc 3d": 0.67, "Ga 4s": 0.012, "Ga 4p": 0.15, "Al 3p": 0.17}}, "ground_state": {"method": "r²SCAN", "program": "our DFT code", "energy_above_hull_meV_per_atom": 75, "magnetic_order": "antiferromagnetic"}, "notes_on_the_results": {"notes": ["Within 1.5 eV of the Fermi level the density of states, per eV and atom and averaged over about 0.1 eV, is highest (1.36) at +1.00 eV. Within 1.5 eV of the Fermi level it is lowest (0.58) at +0.05 eV."]}, "run_times": {"this_property": ["Our DFT code, r²SCAN single point with density of states (22 atoms, 120 k-points, 630-point k-mesh for the density of states, spin-polarised): 3.5 min on 16 vCPUs (Intel Xeon)."]}}